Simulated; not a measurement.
{"formula": "MgSnN2", "space_group": "Pna2_1", "property": "vacancy", "of": {"defect": "Sn vacancy", "charge": 0}, "method": {"name": "r²SCAN supercell, relaxed in a fixed cell", "program": "dft", "known_error": "In 25 pure metals the vacancy's energy was 0.3 eV from the measured one on average and up to 1.1 eV off, and five vacancies other than O's in compounds with a gap were 0.2 to 1.1 eV too low; no alloy or metallic compound was checked, and of magnetic compounds only two oxides, whose O vacancies were 0.3 and 0.9 eV too high."}, "notes": ["It is in a supercell of 64 atoms that repeats every 10.6 Å.", "In the compound the chemical potential of Sn is at most its element's, and wherever it is lower, the vacancy costs less by as much.", "Only the neutral defect was calculated, though in a crystal with a gap a charged one may cost less.", "The values leave out spin–orbit coupling.", "The remaining notes are on the crystal's structure and ground state.", "The gap in r²SCAN is typically 20 to 30% too narrow, by our tests."], "caution": "Some of these results are doubtful; see the notes after them.", "structure": {"cell": {"a": 5.913, "b": 6.878, "c": 5.477}, "sites": [["Mg", "4a", 0.0831, 0.1246, 0], ["Sn", "4a", 0.0834, 0.6257, 0.0029], ["N", "4a", 0.0788, 0.6221, 0.382], ["N", "4a", 0.0852, 0.1276, 0.3843]], "relaxed_in": "r²SCAN", "starting_structure": "a calculated one from the Materials Project"}, "values": {"formation_energy_with_its_atom_put_in_its_element_eV": 5.64, "element_as": "grey Sn (space group Fd-3m)", "change_of_net_moment_muB": 0.0}, "ground_state": {"method": "r²SCAN", "program": "dft", "energy_above_hull_meV_per_atom": 0, "magnetic_order": "none"}, "notes_on_the_results": {"notes": ["With no atom moved, it would take 10.51 eV in a run without spin, and perhaps far less with spin.", "Relaxing moves the nearest atoms: 4 N by between 0.87 Å inwards and 0.11 Å outwards. That counts only the distance from the site, and the whole move is up to 2.59 Å. The distances that shorten by 0.4 Å or more, to under 3.6 Å, are 1 N–N from 3.39 to 1.27 Å, 2 N–N from 3.37 to 1.39 Å, 1 Mg–N from 3.99 to 2.32 Å, 1 Mg–N from 4.81 to 2.42 Å, 1 Mg–N from 4.79 to 2.77 Å, 1 N–Sn from 3.40 to 2.78 Å and 11 more, which may include new bonds.", "The crystal's gap in r²SCAN is 1.58 eV, and the vacancy leaves 6.0 electrons in it, about 0.5 eV above the valence band.", "A learned potential (PET-OMat) gave DFT its first guess. It also pushed the atoms around this vacancy to look for other minima, and the lowest that it reached in that way led DFT to a higher form. Ten further starting structures for DFT had a new bond or two between the vacancy's anions, or one anion moved into the empty site. One of the first kind gave the lowest form. Also relaxed: the same site from a starting structure with bonded anions, 0.36 eV higher (its largest move is N's 2.27 Å, its shortest new contact is N–N at 1.13 Å and its highest filled level lies about 0.6 eV above the valence band); the same site from a pushed guess, 0.58 eV higher (its largest move is N's 2.34 Å, its shortest new contact is N–N at 1.31 Å and its highest filled level lies about 1.0 eV above the valence band); the same site from a starting structure with bonded anions, 0.65 eV higher (its largest move is N's 2.32 Å, its shortest new contact is N–N at 1.32 Å and its highest filled level lies about 1.1 eV above the valence band); the same site from a starting structure with an anion in the empty site, 0.69 eV higher; the same site from a starting structure with an anion in the empty site, 0.79 eV higher; the same site from a starting structure with bonded anions, 0.98 eV higher; the same site from a starting structure with an anion in the empty site, 1.23 eV higher; the same site from a starting structure with an anion in the empty site, 1.40 eV higher; the same site from a starting structure with bonded anions, 1.48 eV higher; the same site from the undistorted crystal, 2.07 eV higher; the same site from a starting structure with bonded anions, 2.16 eV higher."]}, "run_times": {"this_property": ["The learned potential PET-OMat, relaxations of a supercell with a vacancy (63 atoms, 1 defect position): 68 s on 16 vCPUs (AMD EPYC).", "r²SCAN relaxation in a fixed cell, 15 runs (8 k-points): from 27 s (63 atoms, spin-polarised, 4 steps) to 74 s (63 atoms, 25 steps) on 16 vCPUs (AMD EPYC), summing to 12 min.", "r²SCAN single point, 26 runs (63 atoms): from 17 s (8 k-points) to 38 s (8 k-points, spin-polarised) on 16 vCPUs (AMD EPYC), summing to 12 min.", "r²SCAN single point, 2 runs (16 atoms): 9 s (32 k-points) and 29 s (108 k-points) on 4 vCPUs (Intel Xeon).", "Together these used 6.6 vCPU-hours.", "Its runs, timed or not, include those on the perfect crystal, but not any shared ones behind its element's energy."]}}